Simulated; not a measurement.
{"subject": "A step of wet etching: the Si–O bond of SiF₃–OZr(OH)₃, attacked in water by water, with 3 further water molecules", "context": "The cluster is a free molecule that stands for one site of a silicate of Zr, with no lattice to hold it. A metal starts with at most four neighbours here, fewer than it has in many solids, and so may react far more easily than its film. Its levels include its uptake of water, which is taken to be fast, so they aren't like for like with a nonmetal's. It can take up only the case's own few waters, which it shares with any second metal, so it may still have too few. The etchant is met in rinses and every aqueous bath. Clusters and etchants are crossed systematically, so this needn't be a workable etch, and one step's rate isn't a film's etch rate.", "cluster_smiles": "[OH][Zr]([OH])([OH])[O:2][Si:1](F)(F)F", "etchant_smiles": "[OH2:3]", "numbered_atoms": "1 is the centre, 2 leaves it, and 3 or an atom like it attacks. Protons on N, O, S and halogens are free to move, so the names are of the starting forms.", "total_charge": 0, "method": {"search": "A learned potential (OrbMol-v2), with a correction for the solvent that we fitted to DFT, searched at random for the complexes, intermediates and saddles, with protons passing directly or by way of the other molecules. It kept only paths on which the named etchant breaks the named bond, though a water may bind the centre too, and which leave the cluster's other bonds whole. So an attack by another of the molecules, on another bond or on a capping group may be faster. It also left out structures with a further bridge to a metal, which can be much lower. Most of that search ran on a quicker network that we taught to copy the potential, which then refined the lowest. A second search tried more of the waters on each metal, and other ways of sharing them and their protons, at the minima and saddles of the likelier paths, and a third did so again at those that then seemed to decide the barrier. DFT converged those that seemed clearly lower, and ωB97M-V chose among them. B3LYP-D4 binds each of a metal's ligands about 10 kJ/mol more weakly than ωB97M-V. That, and its liking for H₃O⁺, were then allowed for in choosing those forms, the paths and the side wells. All structures are closed shells, so no path by way of radicals, or of the solid's own electrons and holes, was searched.", "structures_and_vibrations": "B3LYP-D4 in PySCF, in a C-PCM continuum of water with SMD's radii (but at least 2 Å for metals), then converged the lowest candidates, followed each saddle downhill to both its ends by relaxations in short steps, and gave the vibrations, by differences of its forces. Its basis is def2-SVP on H to F, and def2-TZVP on heavier atoms without the main groups' f functions, with diffuse functions on N, chalcogens and halogens. Every structure, vibration and energy here is from DFT or beyond. ", "energies": "Final energies are single points by PySCF, in the def2-TZVPD basis with density fitting, in SMD's continuum of water at 25 °C, with SMD18's radii for Br and I and at least 2 Å for each metal. Elements past Kr have def2's scalar-relativistic core potentials, and there is no other relativity, no spin–orbit coupling and no counterpoise correction. The second continuum is C-PCM, with 1.2 times the van der Waals radii (1.32 Å for H, and at least 2.4 Å for metals) and no surface tensions. The values in a vacuum are on the same structures. There most ions with two or more negative charges don't bind their last electrons, which only the basis holds in. CCSD(T) is a composite estimate of its basis limit in a vacuum, with ωB97M-V's solvation energy added: Hartree–Fock in quadruple zeta, MP2's correlation extrapolated from triple and quadruple zeta (both by PySCF), and Psi4's DLPNO-CCSD(T) less its local MP2 in triple zeta, with its normal cut-offs, but for a tight one on pairs and looser ones on triples. The bases are jun-cc-pV(n+d)Z for H, B to F and Al to Cl, cc-pwCVnZ for the d block, and aug-cc-pwCVnZ less its highest diffuse shell for the heavier p block, with core potentials from Cu on. The d block's outer cores and the heavier p block's d shells are correlated, and other cores are frozen. On 14 small reactions of ours, the local approximation was 0.014 eV (0.6% of their mean size) from canonical CCSD(T) on average, and at most 0.04 eV (3%), and bound every complex a little too weakly.", "charges_and_bond_orders": "Charges, Wiberg's bond orders (both in intrinsic atomic orbitals) and frontier levels are ωB97M-V's in SMD. Atoms are numbered by their lines in that point's own structure, and angles are in degrees.", "free_energies": "A free energy adds to each method's energy the zero-point and thermal terms of a rigid rotor and harmonic oscillator, with Grimme's free-rotor entropy for soft modes, at 1 mol/L. Each state is the lowest arrangement that was found for it, with no symmetry number or entropy of conformers, so values are for one bond. Changes of conformer and of hydrogen bonds, the moves of protons away from an intermediate's centre or within the reactants' and products' complexes, and a metal's uptake of water are all taken to be fast.", "barriers_and_rates": "The barrier is the largest rise in free energy along the path, from the separate reactants, their complex, or any intermediate that is reached before that rise's top. B3LYP-D4, with estimated thermal terms, judges which minima off the path are so reached. But where such a minimum seemed deep enough to raise the barrier, and its way in lay within about 30 kJ/mol of that top, ωB97M-V at 25 °C settles it for all methods. Every method's barrier is along the path that is lowest by ωB97M-V, which needn't be its own lowest. Rates are Eyring's, with no tunnelling or recrossing. The continuum is that of pure water at 25 °C at every temperature, which is a rough stand-in for a hot or concentrated bath, and its own entropy is counted in the energy. Bringing molecules together costs a gas's entropy here, so a barrier from the separate reactants probably grows too fast with temperature, by roughly 15 kJ/mol in 100 K, and these rates give no reliable activation energy."}, "known_errors": "These calculations missed their check against measurements, in every method. On 31 measured rates of molecules in water, ωB97M-V's barriers are 13 kJ/mol (17%) off on average, which is over a hundredfold in rate. It orders 49 of 53 clearly different pairs of molecules' rates rightly, but its differences are about as far off as the measured ones are large. Against 19 etch rates of Si, Ge and their compounds, each taken as one site's barrier, it's 27 kJ/mol (30%) off, and orders only 16 of 21 clear pairs rightly, so it doesn't predict selectivities. Its 22 activation energies are 30 kJ/mol (51%) too low on average. No molecule tested an oxidation, fluoride's attack on Si, or any bond of Si or Ge but Si–O, and nothing tested HfO₂, ZrO₂, a low-k film or any III–V compound but AlN. For Si–O bonds, ωB97M-V's barriers are 13 kJ/mol (19%) too high on average for four methylsiloxanes with H₃O⁺ and OH⁻, but 30 (30%) too low against six etch rates of silica. In our own tests, three new searches in place of the one, with an earlier and less thorough way of following them up, moved 102 barriers by 4 kJ/mol (6%) on average, 13 of them by over 10, and by at most 26. Converging and vibrating the structures again in a triple-zeta basis on every atom moved 21 smaller cases' barriers by 1.2 kJ/mol (1.4%) on average, and by at most 4. The forces leave out the grid's response. Adding it, on a finer grid, moved 34 structures' free energies by 0.3 kJ/mol on average (0.4% of a typical barrier), and by at most 3.", "separate_reactants": {"about": "The zero of every level is the cluster alone at 1 mol/L, and the etchant together with its waters at 13.8 mol/L, which is pure water's 55.3 shared among such clusters, each in the continuum. Its metal has taken up no more water there, so the other levels include any that it then binds.", "cluster": {"centre": "Si6", "centre's_charge": 2.12, "centre's_neighbours": [{"atoms": "Si6–O5", "group": "O(Zr), which leaves", "length_ang": 1.564, "bond_order": 0.9, "charge": -0.98, "hydrogen_bonds_accepted": 0}, {"atoms": "Si6–F7", "group": "F", "length_ang": 1.594, "bond_order": 0.64, "charge": -0.58, "hydrogen_bonds_accepted": 0, "angle_from_the_leaving_atom": 114}, {"atoms": "Si6–F8", "group": "F", "length_ang": 1.594, "bond_order": 0.64, "charge": -0.58, "hydrogen_bonds_accepted": 0, "angle_from_the_leaving_atom": 113}, {"atoms": "Si6–F9", "group": "F", "length_ang": 1.594, "bond_order": 0.64, "charge": -0.58, "hydrogen_bonds_accepted": 0, "angle_from_the_leaving_atom": 113}], "highest_filled_eV": -11.556, "lowest_empty_eV": 0.479}, "etchant_with_its_waters": {"molecules": "4 H₂O", "highest_filled_eV": -11.552}}, "mechanism": "associative: the centre takes a new group, and the bond breaks afterwards", "lowest_path_found": [{"point": "the reactants' complex", "molecules": "SiZrH₇O₆F₃ + 2 H₂O", "free_energy_at_25_C_kJ_per_mol": {"ωB97M-V": -41.7, "PBE0-D3(BJ)": -27.8, "r²SCAN-D4": -42.4, "LC-ωPBE-D3(BJ)": -37.9, "ωB97M-V in C-PCM": -62.5}, "energy_without_thermal_terms_by_ωB97M-V_kJ_per_mol": -96.6, "centre": "Si6", "centre's_charge": 2.08, "centre's_neighbours": [{"atoms": "Si6–O5", "group": "O(Zr), which leaves", "length_ang": 1.557, "bond_order": 0.94, "charge": -1.0, "hydrogen_bonds_accepted": 0}, {"atoms": "Si6–F7", "group": "F", "length_ang": 1.598, "bond_order": 0.63, "charge": -0.58, "hydrogen_bonds_accepted": 0, "angle_from_the_leaving_atom": 115}, {"atoms": "Si6–F8", "group": "F", "length_ang": 1.598, "bond_order": 0.64, "charge": -0.58, "hydrogen_bonds_accepted": 0, "angle_from_the_leaving_atom": 114}, {"atoms": "Si6–F9", "group": "F", "length_ang": 1.601, "bond_order": 0.63, "charge": -0.58, "hydrogen_bonds_accepted": 0, "angle_from_the_leaving_atom": 113}], "imaginary_modes_counted_as_real_per_cm": ["13i"]}, {"point": "saddle 1", "what": "Between the two ends of its descents, Si6–O12 forms and H15 moves from O12 to O3.", "unstable_mode_per_cm": "567i", "that_mode_mostly_changes": ["O3–H15", "O12–H15"], "free_energy_at_25_C_kJ_per_mol": {"ωB97M-V": -18.5, "PBE0-D3(BJ)": -5.0, "r²SCAN-D4": -22.8, "LC-ωPBE-D3(BJ)": -18.3, "ωB97M-V in C-PCM": -35.8}, "energy_without_thermal_terms_by_ωB97M-V_kJ_per_mol": -76.1, "centre": "Si6", "centre's_charge": 2.0, "centre's_neighbours": [{"atoms": "Si6–O5", "group": "O(Zr), which leaves", "length_ang": 1.609, "bond_order": 0.81, "charge": -0.99, "hydrogen_bonds_accepted": 0}, {"atoms": "Si6–F7", "group": "F", "length_ang": 1.634, "bond_order": 0.59, "charge": -0.6, "hydrogen_bonds_accepted": 0, "angle_from_the_leaving_atom": 123}, {"atoms": "Si6–F8", "group": "F", "length_ang": 1.637, "bond_order": 0.59, "charge": -0.6, "hydrogen_bonds_accepted": 0, "angle_from_the_leaving_atom": 122}, {"atoms": "Si6–F9", "group": "F", "length_ang": 1.683, "bond_order": 0.54, "charge": -0.64, "hydrogen_bonds_accepted": 0, "angle_from_the_leaving_atom": 96}, {"atoms": "Si6–O12", "group": "OH₂", "length_ang": 1.903, "bond_order": 0.41, "charge": -0.75, "hydrogen_bonds_accepted": 1, "angle_from_the_leaving_atom": 89}], "other_changing_bonds": [{"atoms": "O3–H15", "length_ang": 1.263, "bond_order": 0.36}, {"atoms": "O12–H15", "length_ang": 1.159, "bond_order": 0.47}]}, {"point": "intermediate 1", "what": "an adduct", "molecules": "SiZrH₉O₇F₃ + H₂O", "free_energy_at_25_C_kJ_per_mol": {"ωB97M-V": -50.9, "PBE0-D3(BJ)": -34.0, "r²SCAN-D4": -50.3, "LC-ωPBE-D3(BJ)": -48.8, "ωB97M-V in C-PCM": -62.3}, "energy_without_thermal_terms_by_ωB97M-V_kJ_per_mol": -117.8, "centre": "Si6", "centre's_charge": 1.98, "centre's_neighbours": [{"atoms": "Si6–O5", "group": "O(Zr), which leaves", "length_ang": 1.636, "bond_order": 0.74, "charge": -0.92, "hydrogen_bonds_accepted": 0}, {"atoms": "Si6–F7", "group": "F", "length_ang": 1.708, "bond_order": 0.5, "charge": -0.66, "hydrogen_bonds_accepted": 0, "angle_from_the_leaving_atom": 94}, {"atoms": "Si6–F8", "group": "F", "length_ang": 1.753, "bond_order": 0.45, "charge": -0.62, "hydrogen_bonds_accepted": 1, "angle_from_the_leaving_atom": 92}, {"atoms": "Si6–F9", "group": "F", "length_ang": 1.642, "bond_order": 0.59, "charge": -0.61, "hydrogen_bonds_accepted": 0, "angle_from_the_leaving_atom": 118}, {"atoms": "Si6–O12", "group": "OH", "length_ang": 1.682, "bond_order": 0.67, "charge": -0.89, "hydrogen_bonds_accepted": 1, "angle_from_the_leaving_atom": 121}]}, {"point": "saddle 2", "what": "Between the two ends of its descents, H17 moves from O13 to O5 and H19 moves from O1 to O13.", "unstable_mode_per_cm": "310i", "that_mode_mostly_changes": ["O5–H17", "O13–H17", "O1–H19"], "free_energy_at_25_C_kJ_per_mol": {"ωB97M-V": -2.2, "PBE0-D3(BJ)": 9.4, "r²SCAN-D4": -10.8, "LC-ωPBE-D3(BJ)": -3.3, "ωB97M-V in C-PCM": -15.6}, "energy_without_thermal_terms_by_ωB97M-V_kJ_per_mol": -69.1, "centre": "Si6", "centre's_charge": 1.98, "centre's_neighbours": [{"atoms": "Si6–O5", "group": "O(Zr), which leaves", "length_ang": 1.65, "bond_order": 0.7, "charge": -0.96, "hydrogen_bonds_accepted": 1}, {"atoms": "Si6–F7", "group": "F", "length_ang": 1.706, "bond_order": 0.51, "charge": -0.65, "hydrogen_bonds_accepted": 0, "angle_from_the_leaving_atom": 94}, {"atoms": "Si6–F8", "group": "F", "length_ang": 1.642, "bond_order": 0.6, "charge": -0.6, "hydrogen_bonds_accepted": 0, "angle_from_the_leaving_atom": 119}, {"atoms": "Si6–F9", "group": "F", "length_ang": 1.741, "bond_order": 0.46, "charge": -0.62, "hydrogen_bonds_accepted": 1, "angle_from_the_leaving_atom": 92}, {"atoms": "Si6–O12", "group": "OH", "length_ang": 1.682, "bond_order": 0.67, "charge": -0.89, "hydrogen_bonds_accepted": 1, "angle_from_the_leaving_atom": 117}], "other_changing_bonds": [{"atoms": "O1–H19", "length_ang": 1.522, "bond_order": 0.2}, {"atoms": "O5–H17", "length_ang": 1.335, "bond_order": 0.3}, {"atoms": "O13–H17", "length_ang": 1.118, "bond_order": 0.52}, {"atoms": "O13–H19", "length_ang": 1.04, "bond_order": 0.63}]}, {"point": "intermediate 2", "what": "an adduct", "molecules": "SiZrH₉O₇F₃ + H₂O", "free_energy_at_25_C_kJ_per_mol": {"ωB97M-V": -35.7, "PBE0-D3(BJ)": -19.5, "r²SCAN-D4": -35.0, "LC-ωPBE-D3(BJ)": -33.5, "ωB97M-V in C-PCM": -48.0}, "energy_without_thermal_terms_by_ωB97M-V_kJ_per_mol": -100.3, "centre": "Si6", "centre's_charge": 2.01, "centre's_neighbours": [{"atoms": "Si6–O5", "group": "OH(Zr), which leaves", "length_ang": 1.698, "bond_order": 0.63, "charge": -0.84, "hydrogen_bonds_accepted": 0}, {"atoms": "Si6–F7", "group": "F", "length_ang": 1.632, "bond_order": 0.6, "charge": -0.6, "hydrogen_bonds_accepted": 0, "angle_from_the_leaving_atom": 119}, {"atoms": "Si6–F8", "group": "F", "length_ang": 1.705, "bond_order": 0.48, "charge": -0.61, "hydrogen_bonds_accepted": 1, "angle_from_the_leaving_atom": 89}, {"atoms": "Si6–F9", "group": "F", "length_ang": 1.695, "bond_order": 0.52, "charge": -0.64, "hydrogen_bonds_accepted": 0, "angle_from_the_leaving_atom": 90}, {"atoms": "Si6–O13", "group": "OH", "length_ang": 1.667, "bond_order": 0.7, "charge": -0.89, "hydrogen_bonds_accepted": 1, "angle_from_the_leaving_atom": 121}]}, {"point": "saddle 3", "what": "Between the two ends of its descents, Si6–O12 forms.", "unstable_mode_per_cm": "72i", "that_mode_mostly_changes": ["Si6–O12"], "free_energy_at_25_C_kJ_per_mol": {"ωB97M-V": -10.4, "PBE0-D3(BJ)": 9.5, "r²SCAN-D4": -7.7, "LC-ωPBE-D3(BJ)": -7.8, "ωB97M-V in C-PCM": -24.3}, "energy_without_thermal_terms_by_ωB97M-V_kJ_per_mol": -74.3, "centre": "Si6", "centre's_charge": 2.01, "centre's_neighbours": [{"atoms": "Si6–O5", "group": "OH(Zr), which leaves", "length_ang": 1.768, "bond_order": 0.53, "charge": -0.83, "hydrogen_bonds_accepted": 0}, {"atoms": "Si6–F7", "group": "F", "length_ang": 1.632, "bond_order": 0.59, "charge": -0.61, "hydrogen_bonds_accepted": 0, "angle_from_the_leaving_atom": 96}, {"atoms": "Si6–F8", "group": "F", "length_ang": 1.655, "bond_order": 0.57, "charge": -0.61, "hydrogen_bonds_accepted": 0, "angle_from_the_leaving_atom": 88}, {"atoms": "Si6–F9", "group": "F", "length_ang": 1.683, "bond_order": 0.54, "charge": -0.63, "hydrogen_bonds_accepted": 0, "angle_from_the_leaving_atom": 168}, {"atoms": "Si6–O12", "group": "OH₂", "length_ang": 3.084, "bond_order": 0.05, "charge": -0.82, "hydrogen_bonds_accepted": 0, "angle_from_the_leaving_atom": 80}, {"atoms": "Si6–O13", "group": "OH", "length_ang": 1.682, "bond_order": 0.66, "charge": -0.87, "hydrogen_bonds_accepted": 1, "angle_from_the_leaving_atom": 87}]}, {"point": "intermediate 3", "what": "an adduct", "molecules": "SiZrH₁₁O₈F₃", "free_energy_at_25_C_kJ_per_mol": {"ωB97M-V": -30.5, "PBE0-D3(BJ)": -9.7, "r²SCAN-D4": -29.6, "LC-ωPBE-D3(BJ)": -30.3, "ωB97M-V in C-PCM": -47.4}, "energy_without_thermal_terms_by_ωB97M-V_kJ_per_mol": -98.8, "centre": "Si6", "centre's_charge": 1.96, "centre's_neighbours": [{"atoms": "Si6–O5", "group": "OH(Zr), which leaves", "length_ang": 1.803, "bond_order": 0.49, "charge": -0.84, "hydrogen_bonds_accepted": 0}, {"atoms": "Si6–F7", "group": "F", "length_ang": 1.687, "bond_order": 0.52, "charge": -0.64, "hydrogen_bonds_accepted": 0, "angle_from_the_leaving_atom": 174}, {"atoms": "Si6–F8", "group": "F", "length_ang": 1.7, "bond_order": 0.52, "charge": -0.64, "hydrogen_bonds_accepted": 0, "angle_from_the_leaving_atom": 89}, {"atoms": "Si6–F9", "group": "F", "length_ang": 1.682, "bond_order": 0.53, "charge": -0.64, "hydrogen_bonds_accepted": 0, "angle_from_the_leaving_atom": 92}, {"atoms": "Si6–O12", "group": "OH", "length_ang": 1.736, "bond_order": 0.57, "charge": -0.88, "hydrogen_bonds_accepted": 1, "angle_from_the_leaving_atom": 88}, {"atoms": "Si6–O13", "group": "OH₂", "length_ang": 1.942, "bond_order": 0.37, "charge": -0.71, "hydrogen_bonds_accepted": 0, "angle_from_the_leaving_atom": 88}]}, {"point": "saddle 4", "what": "Between the two ends of its descents, H23 moves from O12 to O3.", "unstable_mode_per_cm": "539i", "that_mode_mostly_changes": ["O12–H23", "O3–H23"], "free_energy_at_25_C_kJ_per_mol": {"ωB97M-V": -26.0, "PBE0-D3(BJ)": -8.5, "r²SCAN-D4": -30.2, "LC-ωPBE-D3(BJ)": -29.5, "ωB97M-V in C-PCM": -40.8}, "energy_without_thermal_terms_by_ωB97M-V_kJ_per_mol": -87.6, "note": "By ωB97M-V, with the thermal terms, it lies under a neighbouring minimum, and so is no barrier from that side.", "centre": "Si6", "centre's_charge": 1.94, "centre's_neighbours": [{"atoms": "Si6–O5", "group": "OH(Zr), which leaves", "length_ang": 1.842, "bond_order": 0.45, "charge": -0.83, "hydrogen_bonds_accepted": 0}, {"atoms": "Si6–F7", "group": "F", "length_ang": 1.702, "bond_order": 0.51, "charge": -0.65, "hydrogen_bonds_accepted": 0, "angle_from_the_leaving_atom": 90}, {"atoms": "Si6–F8", "group": "F", "length_ang": 1.703, "bond_order": 0.51, "charge": -0.65, "hydrogen_bonds_accepted": 0, "angle_from_the_leaving_atom": 87}, {"atoms": "Si6–F9", "group": "F", "length_ang": 1.697, "bond_order": 0.52, "charge": -0.65, "hydrogen_bonds_accepted": 0, "angle_from_the_leaving_atom": 177}, {"atoms": "Si6–O12", "group": "OH", "length_ang": 1.812, "bond_order": 0.47, "charge": -0.8, "hydrogen_bonds_accepted": 1, "angle_from_the_leaving_atom": 88}, {"atoms": "Si6–O13", "group": "OH", "length_ang": 1.768, "bond_order": 0.54, "charge": -0.88, "hydrogen_bonds_accepted": 1, "angle_from_the_leaving_atom": 90}], "other_changing_bonds": [{"atoms": "O3–H23", "length_ang": 1.173, "bond_order": 0.45}, {"atoms": "O12–H23", "length_ang": 1.239, "bond_order": 0.38}]}, {"point": "intermediate 4", "what": "an adduct", "molecules": "SiZrH₁₁O₈F₃", "free_energy_at_25_C_kJ_per_mol": {"ωB97M-V": -23.0, "PBE0-D3(BJ)": -3.2, "r²SCAN-D4": -24.0, "LC-ωPBE-D3(BJ)": -25.0, "ωB97M-V in C-PCM": -35.4}, "energy_without_thermal_terms_by_ωB97M-V_kJ_per_mol": -89.0, "centre": "Si6", "centre's_charge": 1.94, "centre's_neighbours": [{"atoms": "Si6–O5", "group": "OH(Zr), which leaves", "length_ang": 1.865, "bond_order": 0.43, "charge": -0.82, "hydrogen_bonds_accepted": 0}, {"atoms": "Si6–F7", "group": "F", "length_ang": 1.71, "bond_order": 0.51, "charge": -0.65, "hydrogen_bonds_accepted": 0, "angle_from_the_leaving_atom": 88}, {"atoms": "Si6–F8", "group": "F", "length_ang": 1.705, "bond_order": 0.51, "charge": -0.65, "hydrogen_bonds_accepted": 0, "angle_from_the_leaving_atom": 87}, {"atoms": "Si6–F9", "group": "F", "length_ang": 1.701, "bond_order": 0.51, "charge": -0.65, "hydrogen_bonds_accepted": 0, "angle_from_the_leaving_atom": 178}, {"atoms": "Si6–O12", "group": "OH", "length_ang": 1.775, "bond_order": 0.52, "charge": -0.86, "hydrogen_bonds_accepted": 1, "angle_from_the_leaving_atom": 89}, {"atoms": "Si6–O13", "group": "OH", "length_ang": 1.776, "bond_order": 0.53, "charge": -0.88, "hydrogen_bonds_accepted": 1, "angle_from_the_leaving_atom": 90}]}, {"point": "saddle 5", "what": "Between the two ends of its descents, Si6–O5 breaks.", "unstable_mode_per_cm": "49i", "that_mode_mostly_changes": ["O5–Si6"], "free_energy_at_25_C_kJ_per_mol": {"ωB97M-V": -6.3, "PBE0-D3(BJ)": 14.5, "r²SCAN-D4": -5.0, "LC-ωPBE-D3(BJ)": -1.9, "ωB97M-V in C-PCM": -17.9}, "energy_without_thermal_terms_by_ωB97M-V_kJ_per_mol": -72.1, "centre": "Si6", "centre's_charge": 1.99, "centre's_neighbours": [{"atoms": "Si6–O5", "group": "OH(Zr), which leaves", "length_ang": 2.76, "bond_order": 0.09, "charge": -0.82, "hydrogen_bonds_accepted": 0}, {"atoms": "Si6–F7", "group": "F", "length_ang": 1.683, "bond_order": 0.54, "charge": -0.63, "hydrogen_bonds_accepted": 0, "angle_from_the_leaving_atom": 80}, {"atoms": "Si6–F8", "group": "F", "length_ang": 1.644, "bond_order": 0.57, "charge": -0.62, "hydrogen_bonds_accepted": 0, "angle_from_the_leaving_atom": 173}, {"atoms": "Si6–F9", "group": "F", "length_ang": 1.682, "bond_order": 0.54, "charge": -0.63, "hydrogen_bonds_accepted": 0, "angle_from_the_leaving_atom": 75}, {"atoms": "Si6–O12", "group": "OH", "length_ang": 1.72, "bond_order": 0.61, "charge": -0.88, "hydrogen_bonds_accepted": 1, "angle_from_the_leaving_atom": 82}, {"atoms": "Si6–O13", "group": "OH", "length_ang": 1.715, "bond_order": 0.62, "charge": -0.88, "hydrogen_bonds_accepted": 1, "angle_from_the_leaving_atom": 84}], "other_imaginary_modes_counted_as_real_per_cm": ["16i"]}, {"point": "the products' complex", "molecules": "ZrH₉O₆⁺ + SiH₂O₂F₃⁻", "free_energy_at_25_C_kJ_per_mol": {"ωB97M-V": -44.7, "PBE0-D3(BJ)": -28.0, "r²SCAN-D4": -45.4, "LC-ωPBE-D3(BJ)": -41.9, "ωB97M-V in C-PCM": -51.4}, "energy_without_thermal_terms_by_ωB97M-V_kJ_per_mol": -114.0, "centre": "Si6", "centre's_charge": 2.01, "centre's_neighbours": [{"atoms": "Si6–O5", "group": "OH(Zr), which leaves", "length_ang": 6.177, "bond_order": 0, "charge": -0.85, "hydrogen_bonds_accepted": 0}, {"atoms": "Si6–F7", "group": "F", "length_ang": 1.717, "bond_order": 0.47, "charge": -0.61, "hydrogen_bonds_accepted": 1}, {"atoms": "Si6–F8", "group": "F", "length_ang": 1.697, "bond_order": 0.52, "charge": -0.65, "hydrogen_bonds_accepted": 0}, {"atoms": "Si6–F9", "group": "F", "length_ang": 1.634, "bond_order": 0.6, "charge": -0.6, "hydrogen_bonds_accepted": 0}, {"atoms": "Si6–O12", "group": "OH", "length_ang": 1.675, "bond_order": 0.68, "charge": -0.87, "hydrogen_bonds_accepted": 1}, {"atoms": "Si6–O13", "group": "OH", "length_ang": 1.676, "bond_order": 0.68, "charge": -0.88, "hydrogen_bonds_accepted": 1}]}], "barrier": {"at_25_C_kJ_per_mol": {"ωB97M-V": 48.7, "PBE0-D3(BJ)": 48.5, "r²SCAN-D4": 45.3, "LC-ωPBE-D3(BJ)": 46.9, "ωB97M-V in C-PCM": 46.9}, "range_over_the_methods_kJ_per_mol": 3.4, "that_range_as_percent_of_ωB97M-V's_barrier": 7, "by_ωB97M-V_it_runs": "from intermediate 1 to saddle 2", "its_parts_by_ωB97M-V_kJ_per_mol": {"energy_in_a_vacuum": -23.8, "the_continuum": 72.5, "zero_point_energy": -5.8, "thermal_enthalpy": -5.4, "minus_T_times_entropy": 11.1}, "the_same_rise_by_the_structures'_B3LYP-D4_kJ_per_mol": 43.8}, "rates": [{"celsius": 25, "barrier_by_ωB97M-V_kJ_per_mol": 48.7, "log10_of_the_rate_per_second_in_pure_water": {"ωB97M-V": 4.3, "PBE0-D3(BJ)": 4.3, "r²SCAN-D4": 4.9, "LC-ωPBE-D3(BJ)": 4.6, "ωB97M-V in C-PCM": 4.6}}, {"celsius": 80, "barrier_by_ωB97M-V_kJ_per_mol": 50.6, "log10_of_the_rate_per_second_in_pure_water": {"ωB97M-V": 5.4, "PBE0-D3(BJ)": 5.6, "r²SCAN-D4": 6.1, "LC-ωPBE-D3(BJ)": 5.8, "ωB97M-V in C-PCM": 5.5}}, {"celsius": 160, "barrier_by_ωB97M-V_kJ_per_mol": 53.5, "log10_of_the_rate_per_second_in_pure_water": {"ωB97M-V": 6.5, "PBE0-D3(BJ)": 6.9, "r²SCAN-D4": 7.3, "LC-ωPBE-D3(BJ)": 6.9, "ωB97M-V in C-PCM": 6.4}}], "another_path": {"mechanism": "associative: the centre takes a new group, and the bond breaks afterwards", "points": ["the reactants' complex", "saddle 1", "intermediate 1", "saddle 2", "intermediate 2", {"point": "saddle 6", "what": "Between the two ends of its descents, Si6–O5 breaks and H24 moves from O13 to O4.", "unstable_mode_per_cm": "80i", "that_mode_mostly_changes": ["O5–Si6", "O4–H24"], "free_energy_at_25_C_kJ_per_mol": {"ωB97M-V": 0.9, "PBE0-D3(BJ)": 15.5, "r²SCAN-D4": -4.1, "LC-ωPBE-D3(BJ)": 6.9, "ωB97M-V in C-PCM": -19.0}, "energy_without_thermal_terms_by_ωB97M-V_kJ_per_mol": -50.1, "centre": "Si6", "centre's_charge": 2.08, "centre's_neighbours": [{"atoms": "Si6–O5", "group": "OH(Zr), which leaves", "length_ang": 2.641, "bond_order": 0.12, "charge": -0.83, "hydrogen_bonds_accepted": 0}, {"atoms": "Si6–F7", "group": "F", "length_ang": 1.595, "bond_order": 0.64, "charge": -0.57, "hydrogen_bonds_accepted": 0, "angle_from_the_leaving_atom": 76}, {"atoms": "Si6–F8", "group": "F", "length_ang": 1.597, "bond_order": 0.64, "charge": -0.58, "hydrogen_bonds_accepted": 0, "angle_from_the_leaving_atom": 75}, {"atoms": "Si6–F9", "group": "F", "length_ang": 1.614, "bond_order": 0.61, "charge": -0.6, "hydrogen_bonds_accepted": 0, "angle_from_the_leaving_atom": 173}, {"atoms": "Si6–O13", "group": "OH", "length_ang": 1.584, "bond_order": 0.87, "charge": -0.95, "hydrogen_bonds_accepted": 1, "angle_from_the_leaving_atom": 82}], "other_changing_bonds": [{"atoms": "O4–H24", "length_ang": 1.378, "bond_order": 0.27}, {"atoms": "O13–H24", "length_ang": 1.08, "bond_order": 0.55}]}, "the products' complex"], "barrier_at_25_C_kJ_per_mol": {"ωB97M-V": 51.8, "PBE0-D3(BJ)": 49.5, "r²SCAN-D4": 46.2, "LC-ωPBE-D3(BJ)": 55.8, "ωB97M-V in C-PCM": 46.9}}, "net_reaction": {"about": "That bond's reaction with the neutral reagent, between separate molecules in the continuum with no explicit water, each at 1 mol/L but for water, which is pure. Against eight measured equilibria, ωB97M-V's net reactions are 28 kJ/mol (109%) too favourable for the four in which HF replaces a borate's OH, and 6 (47%) off on average for the rest.", "smiles": "O + [OH][Zr]([OH])([OH])[O][Si](F)(F)F >> O[Si](F)(F)F + [OH][Zr]([OH])([OH])[OH]", "free_energy_at_25_C_kJ_per_mol": {"ωB97M-V": 25.9, "PBE0-D3(BJ)": 25.8, "r²SCAN-D4": 23.3, "LC-ωPBE-D3(BJ)": 28.2, "CCSD(T)": 27.8, "ωB97M-V in C-PCM": 22.2}, "energy_without_thermal_terms_by_ωB97M-V_kJ_per_mol": 49.6}, "other_saddles_or_held_points": {"about": "These are the structures' own B3LYP-D4 energies, with no thermal terms, above the reactants' complex. None is on the paths above.", "list": [{"between": ["intermediate 1", "an adduct"], "is_a_saddle": true, "energy_kJ_per_mol": 12.7, "changing_bonds_ang": ["O–H 1.27", "O–H 1.15"]}, {"between": ["the reactants' complex", "an adduct"], "is_a_saddle": true, "energy_kJ_per_mol": 16.3, "changing_bonds_ang": ["Si–O 2.26"]}, {"between": ["the products' complex", "intermediate 3"], "is_a_saddle": true, "energy_kJ_per_mol": 47.8, "changing_bonds_ang": ["O–Si 2.52", "O–H 1.02", "O–H 1.54"]}]}, "starts_in_the_search": 10162, "series": ["SiF₃ bound to a metal through O, in which what changes is the group that leaves", "SiF₃–OZr(OH)₃ with each etchant"], "structures_ang": {"the separate cluster": ["O -0.303 1.540 -2.015", "Zr -0.789 0.687 -0.309", "O -1.140 2.047 1.068", "O -2.361 -0.472 -0.546", "O 0.768 -0.471 0.300", "Si 1.858 -1.507 0.729", "F 2.170 -2.601 -0.387", "F 3.264 -0.834 1.065", "F 1.464 -2.335 2.033", "H -0.682 1.417 -2.898", "H -1.049 3.010 1.025", "H -3.201 -0.481 -0.064"], "the reactants' complex": ["O -2.730 1.538 -0.226", "Zr -1.089 0.773 0.640", "O -1.759 -1.113 0.992", "O -0.015 2.821 0.122", "O 0.881 0.081 0.868", "Si 2.425 0.007 0.681", "F 2.968 0.622 -0.690", "F 3.016 -1.476 0.735", "F 3.238 0.797 1.811", "O -1.305 1.590 2.452", "O -0.473 0.447 -1.546", "O -0.175 -3.119 0.113", "O 0.971 -1.720 -1.900", "H -3.016 1.647 -1.142", "H 0.463 -3.314 0.816", "H 0.617 3.161 0.776", "H -1.329 2.515 2.732", "H 0.448 2.854 -0.731", "H -1.164 0.512 -2.222", "H -0.761 -2.406 0.486", "H 0.590 -2.310 -1.195", "H 0.073 -0.373 -1.753", "H -2.695 -1.348 0.917", "H 0.822 -2.185 -2.737"], "saddle 1": ["O -2.922 1.344 0.111", "Zr -1.065 0.865 0.678", "O -1.302 -1.240 0.769", "O -0.408 3.021 0.212", "O 0.927 0.410 0.633", "Si 2.123 -0.653 0.802", "F 3.052 -1.140 -0.451", "F 2.350 -1.508 2.178", "F 3.296 0.460 1.269", "O -1.263 1.267 2.624", "O -0.776 0.647 -1.634", "O 0.920 -2.029 0.274", "O 0.451 -1.585 -2.436", "H -3.452 1.398 -0.695", "H -0.181 -1.765 0.520", "H 0.532 3.167 0.012", "H -0.597 1.174 3.319", "H -0.908 3.526 -0.450", "H -0.302 -0.160 -1.986", "H 1.130 -2.932 0.562", "H -1.577 0.748 -2.171", "H 0.724 -1.889 -1.541", "H -2.031 -1.690 0.319", "H 1.279 -1.437 -2.918"], "intermediate 1": ["O 2.669 -1.774 0.436", "Zr 0.942 -0.851 0.763", "O 1.469 1.046 -0.421", "O 0.134 -2.117 2.081", "O -0.046 -1.263 -0.896", "Si -0.963 -0.892 -2.199", "F -1.930 -2.293 -2.063", "F -0.057 0.579 -2.495", "F -0.462 -1.408 -3.675", "O -0.572 0.641 1.566", "O 2.146 0.320 2.352", "O -2.320 0.092 -2.064", "O -1.982 2.018 -0.160", "H 3.515 -1.840 0.898", "H 0.932 1.070 -1.252", "H -0.761 -2.112 2.449", "H -2.137 1.386 -0.906", "H -1.193 0.325 2.240", "H 1.803 1.171 2.672", "H -1.471 2.747 -0.546", "H 3.102 0.437 2.228", "H -3.138 -0.402 -1.905", "H 1.423 1.924 -0.012", "H -1.103 1.197 0.911"], "saddle 2": ["O -2.463 0.757 0.719", "Zr -0.973 -0.679 0.688", "O 0.868 -2.056 0.330", "O -0.390 -0.506 2.579", "O 0.358 0.829 -0.092", "Si 1.842 0.871 -0.812", "F 2.537 1.851 0.398", "F 2.166 2.060 -1.898", "F 1.294 -0.085 -2.161", "O -1.146 -0.932 -1.613", "O -2.071 -2.331 0.746", "O 2.892 -0.394 -0.454", "O -1.024 2.778 0.340", "H -3.280 0.659 0.208", "H 0.723 -2.788 -0.291", "H 0.372 -0.079 2.991", "H -0.257 1.991 0.139", "H -1.379 -1.805 -1.966", "H -1.798 2.115 0.549", "H -0.795 3.236 1.168", "H -2.391 -2.989 0.115", "H 3.488 -0.203 0.286", "H 1.721 -1.631 0.062", "H -0.292 -0.670 -2.032"], "intermediate 2": ["O 1.238 -1.779 2.104", "Zr -0.109 -0.338 1.819", "O 1.567 0.811 0.803", "O 0.004 0.715 3.497", "O -0.254 -1.230 -0.377", "Si -0.719 -0.984 -1.992", "F -2.049 -1.746 -2.553", "F -1.708 0.307 -1.476", "F 0.241 -2.297 -2.470", "O -1.174 1.418 0.818", "O -1.806 -1.295 2.192", "O 1.223 2.118 -1.460", "O 0.108 0.081 -2.971", "H 2.184 -1.827 1.908", "H 1.423 1.327 -0.051", "H 0.730 1.237 3.866", "H -1.938 1.765 1.306", "H 0.350 -1.989 -0.305", "H -2.419 -1.805 1.646", "H -1.493 1.179 -0.084", "H 0.575 2.833 -1.355", "H 0.799 1.474 -2.075", "H 2.412 0.345 0.705", "H 0.817 -0.322 -3.495"], "saddle 3": ["O 2.373 2.209 -1.124", "Zr 1.354 0.763 -0.239", "O 1.620 -0.415 -2.227", "O 2.805 -0.241 0.646", "O 0.020 -1.052 0.076", "Si -1.631 -1.593 0.402", "F -1.745 -2.596 -0.881", "F -1.008 -2.544 1.606", "F -3.165 -1.927 1.009", "O -0.520 1.464 -1.350", "O 0.537 1.688 1.358", "O -1.162 0.154 2.901", "O -2.142 -0.054 -0.045", "H 2.208 2.864 -1.815", "H 1.804 0.083 -3.040", "H 2.997 -1.077 1.089", "H -1.289 0.952 -0.956", "H 0.640 -1.769 0.287", "H 0.125 2.562 1.302", "H -0.540 1.311 -2.308", "H -0.532 0.693 2.365", "H -0.607 -0.512 3.331", "H 0.947 -1.077 -2.460", "H -3.088 0.112 0.075"], "intermediate 3": ["O 3.311 0.417 0.424", "Zr 1.421 -0.120 0.684", "O 1.780 -2.302 -0.024", "O 1.203 0.006 -1.558", "O -0.739 -0.614 0.359", "Si -2.243 0.013 -0.416", "F -3.610 0.746 -1.078", "F -3.046 -0.185 1.069", "F -2.702 -1.526 -0.916", "O 1.449 -0.932 2.485", "O 0.657 1.750 1.030", "O -1.294 0.348 -1.830", "O -1.766 1.780 0.234", "H 3.818 0.841 -0.281", "H 1.522 -2.541 -0.929", "H 0.224 0.189 -1.795", "H 1.365 -1.794 2.913", "H -0.984 -1.251 1.048", "H -0.799 1.851 0.573", "H -1.643 1.057 -2.386", "H 1.179 2.554 0.892", "H 1.749 0.668 -2.009", "H 1.485 -3.030 0.546", "H -2.336 2.073 0.963"], "saddle 4": ["O 0.540 -3.022 -0.417", "Zr -0.546 -1.482 0.109", "O -1.052 -0.609 -1.763", "O 0.245 -1.861 2.213", "O 1.051 0.014 -0.110", "Si 1.317 1.766 -0.612", "F 2.430 1.973 0.660", "F 2.568 1.199 -1.619", "F 1.560 3.355 -1.158", "O -2.336 -2.290 0.352", "O -1.340 0.279 1.255", "O 0.127 1.482 -1.948", "O -0.020 2.262 0.434", "H 1.281 -3.626 -0.295", "H -1.971 -0.582 -2.068", "H 1.069 -2.362 2.330", "H -3.220 -1.941 0.530", "H 1.901 -0.452 -0.151", "H -0.862 1.152 0.974", "H -0.480 2.226 -2.075", "H -2.297 0.434 1.232", "H 0.269 -1.129 2.851", "H -0.526 0.430 -1.911", "H 0.293 2.782 1.187"], "intermediate 4": ["O 0.639 -2.983 -0.369", "Zr -0.496 -1.461 0.128", "O -1.029 -0.620 -1.812", "O 0.228 -1.824 2.237", "O 1.072 0.016 -0.166", "Si 1.343 1.795 -0.653", "F 2.559 1.887 0.546", "F 2.495 1.213 -1.768", "F 1.646 3.403 -1.120", "O -2.288 -2.274 0.243", "O -1.286 0.328 1.210", "O 0.066 1.611 -1.872", "O 0.117 2.296 0.530", "H 1.537 -3.328 -0.282", "H -1.953 -0.613 -2.103", "H -0.189 -1.388 2.998", "H -3.213 -1.994 0.246", "H 1.923 -0.445 -0.225", "H -0.767 1.200 0.983", "H -0.585 2.325 -1.834", "H -2.237 0.510 1.167", "H 0.519 -2.704 2.529", "H -0.619 0.347 -1.922", "H 0.518 2.702 1.312"], "saddle 5": ["O -2.342 1.425 1.723", "Zr -1.504 0.270 0.376", "O -0.608 -0.590 -1.543", "O 0.111 1.763 -0.183", "O -0.029 -0.644 1.384", "Si 2.574 -1.001 0.540", "F 2.200 -2.569 1.026", "F 4.167 -1.261 0.231", "F 2.700 -0.609 2.171", "O -2.885 -1.162 0.231", "O -2.549 1.598 -1.234", "O 2.442 0.673 0.167", "O 1.842 -1.319 -0.979", "H -2.492 2.304 2.091", "H 0.356 -0.846 -1.386", "H 0.056 2.230 -1.031", "H -2.902 -1.961 -0.314", "H 0.280 -0.381 2.262", "H -3.486 1.806 -1.087", "H 2.796 1.231 0.875", "H -2.478 1.320 -2.163", "H 1.040 1.369 -0.112", "H -1.047 -1.377 -1.903", "H 1.757 -2.270 -1.140"], "the products' complex": ["O -1.534 0.362 -2.966", "Zr -1.789 0.371 -0.986", "O -0.127 -1.195 -1.053", "O -0.029 1.708 -0.456", "O -3.316 -0.904 -0.836", "Si 2.394 -0.459 1.477", "F 0.923 -0.030 2.250", "F 3.868 -0.877 0.746", "F 3.118 -0.468 2.941", "O -2.824 2.069 -0.807", "O -1.509 -0.111 1.226", "O 2.290 0.966 0.603", "O 1.637 -1.841 0.904", "H -1.030 -0.247 -3.523", "H 0.454 -1.461 -0.294", "H 0.840 1.419 -0.058", "H -2.511 2.983 -0.777", "H -3.744 -1.284 -0.057", "H -0.607 -0.081 1.629", "H 2.229 -2.450 0.437", "H 3.018 1.110 -0.021", "H -0.223 2.587 -0.095", "H 0.416 -1.259 -1.854", "H -1.943 -0.908 1.570"], "saddle 6": ["O -2.997 1.136 0.660", "Zr -1.313 0.044 0.632", "O -2.683 -1.657 -0.275", "O -0.761 0.286 -1.395", "O 0.100 1.455 0.968", "Si 2.166 2.224 -0.487", "F 1.423 3.589 -0.125", "F 2.813 1.595 0.830", "F 3.489 2.781 -1.222", "O -1.490 -0.776 2.457", "O 0.144 -1.725 0.377", "O 2.125 -1.497 -1.395", "O 1.497 1.247 -1.538", "H -3.823 0.946 1.125", "H -3.604 -1.684 0.031", "H -0.829 -0.430 -2.042", "H 0.270 1.803 1.855", "H -1.141 -1.562 2.895", "H 0.911 -1.674 -0.264", "H 3.007 -1.671 -1.030", "H 2.094 -0.528 -1.541", "H 0.459 -2.186 1.168", "H -2.351 -2.567 -0.204", "H 0.493 0.851 -1.480"]}, "run_times": ["search by a learned potential (OrbMol-v2) plus a model of solvation (24 atoms): 878 s on 32 vCPUs (AMD EPYC).", "convergence of saddles, with the descents to their ends, by B3LYP-D4 in C-PCM water, in PySCF, 10 runs (24 atoms): 433 to 1,565 s each on 8 vCPUs (AMD EPYC, Intel Xeon).", "relaxation of the lowest candidates by B3LYP-D4 in C-PCM water, in PySCF, 8 runs (12 to 24 atoms): 426 to 1,809 s each on 8 vCPUs (AMD EPYC).", "search by a learned potential (OrbMol-v2) plus a model of solvation, 5 runs (12 to 24 atoms): 85 to 1,544 s each on 16 vCPUs (AMD EPYC).", "vibrations by B3LYP-D4 in C-PCM water, in PySCF, 15 runs (12 to 24 atoms): 173 to 1,503 s each on 16 vCPUs (AMD EPYC, Intel Xeon).", "def2-TZVPD single points in PySCF, in four functionals in SMD water, and in ωB97M-V also in C-PCM and a vacuum, 15 runs (24 atoms): 450 to 748 s each on 8 vCPUs (AMD EPYC, Intel Xeon).", "relaxation of the lowest candidates by B3LYP-D4 in C-PCM water, in PySCF, 4 runs (3 to 12 atoms): 16 to 136 s each on 4 vCPUs (AMD EPYC).", "vibrations by B3LYP-D4 in C-PCM water, in PySCF, 4 runs (3 to 12 atoms): 7 to 235 s each on 4 vCPUs (AMD EPYC, Intel Xeon).", "search by a learned potential (OrbMol-v2) plus a model of solvation, 3 runs (3 to 9 atoms): 10 to 228 s each on 4 vCPUs (AMD EPYC).", "def2-TZVPD single points in PySCF, in four functionals in SMD water, and in ωB97M-V also in C-PCM and a vacuum, 5 runs (3 to 12 atoms): 18 to 323 s each on 4 vCPUs (AMD EPYC)."]}